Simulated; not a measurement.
{"formula": "La8CoRuRh2", "space_group": "P2/m", "property": "Bader charges", "method": {"name": "r²SCAN, with Bader's analysis of the density", "program": "our DFT code", "known_error": "In our tests on over 100 crystals, our DFT code's and VASP's mean charges of an element differed by 0.01 e in the median, and by about 0.3 e at most, in perchlorates, where our DFT code's match a calculation with all the electrons."}, "notes": ["Sites are numbered by element in the order of the structure's list, and are given only where an element's atoms differ by 0.05 e or more.", "A Bader charge is not an oxidation state: in a salt it's usually smaller, and in an alloy it also counts how the atoms share the space.", "Our own script averages the atoms' charges, and gives any maximum of the density on a bond between two like atoms of a non-metal or metalloid to those atoms.", "Electrons between the atoms, as in an electride, count as an atom's unless the density has a maximum there.", "The remaining notes are on the crystal's structure and ground state.", "r²SCAN puts the magnetic metals Cr, Fe and Co too low in energy beside many of their compounds, so one that has been made can seem unstable, most of all where that element is among its competing phases."], "values": {"mean_charges_e": {"La": 0.97, "Co": -1.77, "Ru": -2.06, "Rh": -1.98}, "charges_of_unlike_sites_e": {"La1": 0.97, "La2": 1.05, "La3": 0.94}, "mean_basin_volumes_Å3": {"La": 31.2, "Co": 29.1, "Ru": 35.8, "Rh": 35.2}}, "structure": {"cell": {"a": 6.724, "b": 8.476, "c": 6.755, "beta": 89.74}, "sites": [["La", "2m", 0.2807, 0, 0.3194], ["La", "2n", 0.2807, 0.5, 0.3218], ["La", "4o", 0.2079, 0.2446, 0.8272], ["Co", "1a", 0, 0, 0], ["Ru", "1b", 0, 0.5, 0], ["Rh", "2l", 0.5, 0.2483, 0.5]], "relaxed_in": "r²SCAN", "starting_structure": "a calculated one from the Alexandria database"}, "ground_state": {"method": "r²SCAN", "program": "our DFT code", "energy_above_hull_meV_per_atom": 51, "magnetic_order": "none"}, "run_times": {"this_property": ["Our DFT code, r²SCAN single point with Bader charges (12 atoms, 240 k-points): 25 s on 16 vCPUs (AMD EPYC)."]}}